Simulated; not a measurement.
{"formula": "CrCl2", "space_group": "Pnnm", "property": "an error bar on a formation energy", "method": {"name": "BEEF-vdW's ensemble, starting from the crystal as relaxed in r²SCAN+U (U = 1 eV on Cr)", "program": "VASP 6.6.1", "settings": {"compare": "elements"}, "run_in": "BEEF-vdW", "as_run": ["Energies in BEEF-vdW, by VASP. Each spread is one standard deviation over its ensemble of functionals, with the structures and densities held.", "The crystal was relaxed again in BEEF-vdW, from its ground state's magnetic order, and its volume grew by 9.3%."], "by_quantity": ["formation energy: BEEF-vdW, with its ensemble's spread"], "in_general": "The crystal, its elements and competing phases are relaxed in BEEF-vdW, which has an ensemble of variants (Wellendorff et al., 2012). All variants are GGAs with the same dispersion, so their spread misses shared errors. Of our 124 nonmagnetic compounds, 65% had a measured enthalpy within one spread. BEEF-vdW's formation enthalpies averaged 0.18 eV per atom too shallow for insulators, 0.12 for carbides, nitrides and borides, and about right for intermetallics. VASP gives the energies, their parts, forces and stresses, and ASE makes the ensemble's members from the parts. Our own scripts step the structures to their minima, take differences between phases, and work out the members' spread and shares."}, "notes": ["Energies in BEEF-vdW, by VASP. Each spread is one standard deviation over its ensemble of functionals, with the structures and densities held.", "It wasn't set against any competing phase.", "BEEF-vdW is run without the Hubbard U that the ground state had on Cr, so a partly filled shell's gap may shrink or close.", "All the ensemble's functionals are GGAs, so its spread leaves out what a U or exact exchange would do to d or f electrons with moments. Our 124 test compounds had no moments."], "structure": {"cell": {"a": 6.046, "b": 6.71, "c": 3.472}, "sites": [["Cr", "2a", 0, 0, 0], ["Cl", "4g", 0.2765, 0.3607, 0]], "relaxed_in": "r²SCAN+U (U = 1 eV on Cr)", "starting_structure": "a measured one from the Crystallography Open Database"}, "values": {"formation_energy_in_BEEF-vdW_in_eV_per_atom": "-1.18 (relaxed again to a b axis 6% longer than its ground state's)", "spread_of_the_formation_energy_over_BEEF-vdW's_ensemble_in_eV_per_atom": "0.242 (relaxed again to a b axis 6% longer than its ground state's)"}, "notes_on_the_results": {"notes": ["The crystal was relaxed again in BEEF-vdW, from its ground state's magnetic order, and its volume grew by 9.3%.", "Formation energy: −1.180 eV per atom, with a spread of 0.242, from antiferromagnetic bcc Cr (space group Im-3m) and Cl₂ molecules.", "In BEEF-vdW the crystal relaxed again to a b axis 6% longer than its ground state's. So a difference from a value for the ground state's structure may be partly the structure's."], "on_the_method": {"uncertainty_of_the_calculation": {"formation energy": "0.24 eV per atom"}}}, "run_times": {"this_calculation": ["VASP, BEEF-vdW single point (12 atoms, 3×3×3 k-mesh, spin-polarised, light settings): 2.0 min on 16 vCPUs (AMD EPYC).", "The learned potential PET-OMat, finite-difference Hessian to precondition DFT's relaxation, 3 runs (12 atoms): 8 to 13 s each on 4 vCPUs (AMD EPYC), summing to 31 s.", "VASP, BEEF-vdW relaxation, 3 runs (12 atoms, spin-polarised): from 3.2 min (16 k-points, 3 steps) to 16 min (3×3×3 k-mesh, 6 steps) on 16 vCPUs, summing to 26 min.", "VASP, BEEF-vdW single point with its error ensemble, 3 runs: from 37 s (2 atoms, 4,394 k-points, spin-polarised) to 3.6 min (12 atoms, 72 k-points, spin-polarised) on 16 vCPUs, summing to 6.9 min.", "Together these used 9.5 vCPU-hours."]}}